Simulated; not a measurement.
{"formula": "Ca2ZnO3", "space_group": "Cmc2_1", "property": "point defect", "of": {"defect": "Cl on O's site", "site": ["O", "8b", 0.1536, 0.1766, 0.5095]}, "method": {"name": "r²SCAN supercell at one k-point, searched from several starting structures in PBEsol, relaxed in VASP, given its energies by single points in our DFT code, corrected for its size, and set against HSE06's band edges", "program": "VASP 6.6.1 for the supercells' structures, with our DFT code for their energies, our DFT code for the band edges and the permittivity, and pydefect 0.10.1 for the correction", "known_error": "Twenty donors' levels were 0.15 eV from measured ones on average, but the seven deeper than 0.1 eV were 0.4 off and the worst 1.4; formation energies were 0.5 eV off for Schottky and Frenkel pairs, nearly all in halides, and a like calculation of neutral oxygen vacancies was 0.8 eV off. All those tests but the oxygen vacancies' had VASP's energies for the supercells, and not our DFT code's. The cells weren't relaxed again in our DFT code, which would usually change the energies only slightly."}, "notes": ["Charges from +1 to −1 were calculated, in a supercell of 72 atoms whose images lie 9.7 Å apart. There, at one mean-value k-point, away from Γ, VASP relaxed twelve defect structures with PBEsol, and then, with r²SCAN, the best at each charge that the defect held. A relaxation stops, often at its first step in the second functional, once it is predicted to gain under 4 meV more in the first or 8 meV in the second, and that gain is counted. One that runs out of steps may have up to 50 meV left. The size correction (after Kumagai and Oba) uses a static permittivity of 7.1 to 13.7 by axis. Of two sites it is on the one that is lowest at a charge of +1, by 0.07 eV in PBEsol. Its other charges were started only there, and on another site its levels may differ.", "The remaining notes are on the crystal's structure and ground state.", "The gap in r²SCAN is typically 20 to 30% too narrow, by our tests."], "caution": "Some of these results are doubtful; see the notes after them.", "structure": {"cell": {"a": 11.246, "b": 6.483, "c": 4.83}, "sites": [["Ca", "8b", 0.1601, 0.1772, 0], ["Zn", "4a", 0, 0.3382, 0.4701], ["O", "4a", 0, 0.3683, 0.051], ["O", "8b", 0.1536, 0.1766, 0.5095]], "relaxed_in": "r²SCAN", "starting_structure": "a calculated one from the Alexandria database"}, "values": {"host_band_gap_eV": 4.07, "stable_charges": [1, 0], "further_charges_may_be_stable": true, "transition_levels": [{"charges": "+1/0", "above_valence_band_eV": null, "below_conduction_band_eV": null}], "formation_energy_with_fermi_level_at_valence_band_top_eV": {"+1": -1.27, "0": null, "-1": 6.93}, "formation_energy_with_fermi_level_in_mid_gap_eV": 0.76, "growth_for_these_energies": {"favours_the_defect": "most", "chemical_potentials_from_elements_at_0_K_eV": {"Cl": -2.57, "O": -3.27}, "in_equilibrium_with": ["the phases into which the crystal would decompose, in its place", "elemental Zn", "solid CaO from the Materials Project", "solid ZnO from the Materials Project", "solid Ca₄OCl₆ from the Materials Project"]}, "unpaired_electrons": {"+1": 0, "0": 1}}, "ground_state": {"method": "r²SCAN", "program": "our DFT code", "energy_above_hull_meV_per_atom": 100, "magnetic_order": "none"}, "notes_on_the_results": {"notes": ["Aligned by the mean electrostatic potential, HSE06's valence-band top lies 0.79 eV below r²SCAN's, and its conduction-band bottom 0.32 eV above r²SCAN's, whose gap is 2.96 eV with the supercell's settings. Unless it is said below, a deep level stays put while those edges move, so its depth changes by that edge's shift.", "The formation energies and levels are from single points in our DFT code with r²SCAN, at the same k-point, on the structures that VASP relaxed: the perfect cell's and the defect's at charges of +1 and −1, and also as the trapped electron distorts it. The elements' energies are our DFT code's too, as the chemical potentials are. The structures, the spins, the orbitals that decide which states count and the relaxation that follows a capture are VASP's. So are r²SCAN's own gap and band edges above.", "It isn't known whether the defect can turn negative.", "At a charge of +1, it has 1 Zn at 2.44 Å and 4 Ca at 2.57 to 2.65 Å, where O had 1 Zn at 2.03 Å and 4 Ca at 2.30 to 2.46 Å. At a charge of 0 the defect has the localised electron. 28% of its orbital is on one Zn, with 33% in all on three O nearby. The Zn's 3 bonds to O, of 1.85 to 1.98 Å, lengthen by 0.08 Å, and its bond to Cl, of 2.44 Å, lengthens by 0.48 Å. The Zn moves 0.50 Å relative to those neighbours.", "At a charge of −1 it or the atoms near it can rearrange, but the best such structure that was found misses being stable by 0.56 eV where it comes nearest: it has 4 Ca at 2.67 to 2.74 Å, 1 Zn at 2.78 Å and 1 O at 3.15 Å, where O had 1 Zn at 2.03 Å and 4 Ca at 2.30 to 2.46 Å, and lies 0.5 Å off the site, and one Zn atom has moved 1.2 Å away from the defect's site.", "These energies put the crystal 100 meV per atom above its competing phases of other formulas, so it is taken as level with them, which narrows the chemical potentials' range or fixes them.", "The following capture's numbers are only for information, and aren't settled, since the energy of one of its two charges isn't. At a charge of 0 the defect can capture a hole from the valence-band top, which frees 3.56 eV. The atoms then move, by 20.2 amu^½ Å in mass-weighted distance, and give 0.55 eV to phonons, so the emission peaks at 3.02 eV. Of that relaxation, 0.18 eV is the correction for the cell's size, mostly for the ions' polarisation beyond it. The motion and its forces are only those within the cell. By the forces that set off that motion, the phonons' mean energy is 77 meV, and so the Huang–Rhys factor is 7.1. That makes the band 0.48 eV wide at half its height in the cold, and 0.51 eV at 300 K. The two states' parabolas cross 4.1 eV up, which is the classical barrier to capture without light. Any error in HSE06's gap passes into these energies.", "At a charge of −1 the extra electrons spread widely from each of the search's usual starting structures that settled in PBEsol, whose conduction band lies too low. So four distorted starting structures were relaxed again at a k-point where that band lies 0.98 eV higher. The lowest structure that kept those electrons localised was relaxed in r²SCAN at the usual k-point, and kept them there too.", "At a charge of 0 the electron is loosely trapped. In our tests such ones came out up to 1.1 eV deeper than in HSE06, so that charge's energy and levels aren't settled.", "These numbers aren't settled, and are only for information. With the Fermi level at the valence-band top, the formation energy came out at 2.29 eV at a charge of 0. A localised carrier's energy is from an orbital of the distorted cell without it, and moves with its band edge from r²SCAN to HSE06. Counted from the valence-band top, the runs put the level (+1/0) at 3.56 eV.", "Cl₂ and O₂ are taken as no richer than at 1000 K and 1 bar, and all else is at 0 K. With the Fermi level less than 1.27 eV above the valence-band top its energy is below zero, so it would form until it had pushed the Fermi level back. No growth is in equilibrium with so unstable a crystal. Its own atoms' chemical potentials are on average 0.10 eV higher than those that are used, and one element's may be many times that, which would shift the formation energies, but not the levels. The supercell's shape and volume were held, and the strain around this Cl reaches its images, so the formation energies may be too high or too low.", "Only the nearest neighbours are listed, so longer bonds may be left out. HSE06 often makes so wide a gap too narrow, by a few tenths of an eV or, in the widest, by over 2 eV, so levels may lie further from one edge or both than is given, and one just inside the true gap may be missed. The edges' error also passes into the formation energies of charged states, and of those with a shallow or localised carrier.", "Another form of this crystal is 2 meV per atom lower, so this one may be unstable to a distortion that this supercell can't hold."]}, "run_times": {"this_property": ["Our DFT code, r²SCAN single point (12 atoms, 48 k-points): 9 s on 4 vCPUs (AMD EPYC).", "Our DFT code, HSE06 single point with band energies (12 atoms, 48 k-points, bands at 1 k-point): 50 s on 16 vCPUs (AMD EPYC).", "Our DFT code, r²SCAN single point with band energies (12 atoms, 150 k-points, bands at 4 k-points): 14 s on 4 vCPUs (AMD EPYC).", "Our DFT code, r²SCAN DFPT Γ-point phonons, permittivity and Born charges with their ground state (12 atoms, 48 k-points, further k-points of its own for the field's response): 32 s on 16 vCPUs (AMD EPYC).", "pydefect, finite-size charge corrections, 17 runs: 2 to 4 s each on 4 vCPUs, summing to 43 s.", "Our DFT code, r²SCAN single point, 4 runs (72 atoms, 1 k-point): from 54 s to 61 s (charged cell) on 4 vCPUs (Intel Xeon), summing to 3.8 min.", "Our DFT code, r²SCAN single point with band energies (12 atoms, 150 k-points, bands at 16 k-points): 38 s on 4 vCPUs (Intel Xeon).", "Its runs, timed or not, include those on the perfect crystal, and any on an element, but not those behind its hull of competing phases."]}}